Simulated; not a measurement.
{"material": "amorphous In₅₅Sn₂₈Ga₁₇ oxide", "family": "amorphous oxide semiconductors", "design": {"base": "In", "second": "Sn", "second_percent": 28, "third": "Ga", "third_percent": 17, "fourth": null, "fourth_percent": 0}, "nominal_atomic_percent": {"Ga": 6.44, "In": 20.83, "O": 62.12, "Sn": 10.61}, "method": "One cell of this glass, which learned potentials quenched from the melt and DFT then relaxed. One cell's values scatter about the glass's. Springs kept the hot anions from pairing. So fast a quench leaves more disorder than a real glass has, and the composition may really crystallise or unmix. VASP then calculated the cells in r²SCAN+rVV10 at one k-point, without spin. A cell counts as relaxed if no force is over 0.15 eV/Å. A learned potential proposes how the ions follow a strain or a field, and directions in which it slides are pinned. That can leave one cell's modulus a fifth too high. The moduli are Voigt's averages, an upper bound. Neighbours are counted within 1.32 times the cation's usual distance to its three nearest anions, and their means are over the cations. The mean bond length averages each kind of bond's median. The formation energy is from the elements' crystals and molecules, whose runs had their own cutoff and k-meshes, with no correction. The electrons' responses are plain r²SCAN's. ε∞ is from our DFT code, by perturbation theory on a 3×3×3 mesh, with the cells as VASP had relaxed them. The ions' part of κ is VASP's, with Born charges from a finite field at one k-point. The spectrum is VASP's, of independent electrons on a 3×3×3 mesh, with the empty bands raised by HSE06's shift. Tauc's line is fitted where α is 30,000 to 200,000 per cm, and no gap is given where it ends well below the cells' lowest transitions. The index is at 633 nm, from our DFT code's ε∞, with that spectrum's dispersion.", "check_against_measurements": {"summary": "Against measurements on dense films and bulk glasses of oxides and oxynitrides, this method's mean error, and its root-mean-square error in a change, were: density 1% low and 5% (45 cases); Young's modulus 18% low and 21% (29 cases); index 1% high and 3% (34 cases); dielectric constant κ 3% low and 37% (76 cases); Tauc gap 13% low and 23% (31 cases, and 1 with no value). Over amorphous materials of all sorts, they were 1% high and 2% for 50 bond lengths, and 1% high and 13% for 53 coordination numbers. No formation energy or thermal conductivity was compared. Those cases had ε∞ from VASP's finite field at one k-point, so the index and κ with our DFT code's ε∞ haven't been compared with measurements.", "properties": {"density": {"bar": "met", "least_change_taken_as_resolved": "12%"}, "Young's modulus": {"bar": "missed, with an error in a change of 21% (23% among films), against a bar of 11% and 64% for predicting no change", "least_change_taken_as_resolved": "26%"}, "refractive index": {"bar": "missed, with an error in a change of 4.1% among films, against a bar of 3.5% and 19% for predicting no change", "least_change_taken_as_resolved": "7%"}, "dielectric constant κ": {"bar": "missed, with an error in a change of 37% (45% among films), against a bar of 15% and 90% for predicting no change", "least_change_taken_as_resolved": "57%"}, "mean bond length": {"bar": "missed, with an error in a change of 2.7% among films, against a bar of 2% and 22% for predicting no change", "least_change_taken_as_resolved": "4%"}, "mean coordination number": {"bar": "missed, with an error in a change of 13% (15% among films), against a bar of 10% and 69% for predicting no change", "least_change_taken_as_resolved": "17%"}}}, "atoms_in_the_cell": {"Ga": 7, "In": 21, "O": 64, "Sn": 11}, "density_g_per_cm3": 6.54, "youngs_modulus_gpa": 107.298, "mean_coordination": 5.59, "mean_bond_length_angstrom": 2.092, "formation_energy_ev_per_atom": -1.798, "static_dielectric_constant": 17.383, "refractive_index": 2.144, "bulk_modulus_gpa": 112.046, "shear_modulus_gpa": 40.025, "electronic_dielectric_constant": 4.34, "hse06_gap_between_levels_at_gamma_ev": 2.19, "failures": [], "structure_from_the_learned_potential": {"cubic_cell_side_angstrom": 11.01, "positions_angstrom": {"Ga": [[10.216, 10.05, 2.454], [0.465, 5.274, 9.288], [4.304, 9.31, 10.671], [5.468, 6.309, 8.342], [1.525, 6.367, 3.041], [4.482, 6.674, 4.678], [1.549, 8.326, 0.534]], "In": [[6.549, 5.437, 2.457], [6.899, 9.389, 8.125], [7.284, 2.803, 4.273], [1.967, 0.364, 0.82], [3.474, 9.054, 5.983], [2.204, 5.953, 6.412], [3.838, 0.282, 8.359], [4.522, 3.49, 6.39], [9.638, 10.867, 6.471], [1.156, 3.578, 1.258], [3.311, 3.601, 3.572], [7.488, 8.61, 4.131], [4.597, 2.479, 1.338], [10.554, 7.85, 5.234], [7.035, 0.229, 1.673], [3.158, 3.399, 9.244], [1.248, 2.358, 6.576], [1.788, 0.684, 4.048], [8.365, 5.056, 9.558], [9.571, 6.745, 1.246], [6.263, 0.306, 5.601]], "O": [[4.972, 0.555, 1.903], [1.864, 2.216, 10.817], [0.34, 5.879, 5.404], [3.1, 7.892, 10.525], [3.389, 10.389, 4.346], [10.298, 8.951, 7.07], [8.178, 1.736, 2.766], [0.432, 8.536, 9.915], [7.727, 9.962, 6.17], [3.48, 10.89, 10.38], [8.094, 4.786, 1.083], [4.759, 2.211, 8.023], [3.732, 4.935, 5.038], [2.743, 2.268, 5.126], [0.538, 0.262, 2.442], [0.525, 0.485, 5.684], [1.123, 6.523, 8.15], [8.553, 7.927, 10.748], [5.024, 10.234, 6.859], [8.385, 4.536, 4.567], [1.411, 4.509, 3.28], [4.062, 7.072, 6.528], [5.53, 2.15, 5.117], [10.821, 8.668, 1.295], [2.015, 1.598, 8.364], [10.31, 3.543, 2.446], [3.356, 4.304, 1.45], [8.818, 5.071, 7.403], [10.966, 3.658, 8.474], [7.937, 3.069, 8.887], [7.235, 1.885, 0.311], [8.144, 1.765, 6.038], [5.976, 0.113, 9.186], [10.149, 1.367, 7.892], [2.59, 4.033, 7.287], [10.277, 2.81, 10.991], [5.68, 3.559, 2.828], [6.721, 7.353, 7.379], [6.182, 5.945, 4.464], [7.608, 7.318, 2.157], [1.721, 6.593, 1.221], [8.86, 10.393, 1.199], [2.903, 7.202, 3.806], [5.611, 8.429, 9.622], [4.885, 2.981, 10.428], [8.566, 7.214, 5.179], [10.594, 6.447, 3.054], [10.581, 3.219, 5.668], [5.984, 4.835, 7.139], [8.656, 10.185, 8.95], [10.111, 5.698, 10.433], [2.767, 9.531, 1.587], [4.071, 5.509, 9.28], [2.614, 9.663, 7.856], [0.181, 0.065, 10.524], [1.833, 4.728, 10.397], [5.629, 9.239, 1.092], [2.617, 1.939, 2.355], [1.549, 8.114, 6.008], [5.246, 8.363, 4.142], [5.168, 6.449, 1.155], [6.663, 6.039, 9.874], [6.564, 10.439, 3.611], [9.619, 9.404, 4.041]], "Sn": [[6.623, 7.593, 0.23], [10.431, 4.586, 4.172], [1.003, 8.538, 7.993], [7.44, 5.875, 6.103], [9.23, 3.072, 7.214], [8.794, 2.897, 1.256], [9.733, 9.605, 10.472], [0.258, 1.807, 9.534], [6.352, 2.006, 9.456], [3.438, 5.939, 0.158], [4.505, 9.741, 2.814]]}}, "structure_relaxed_by_dft": {"cubic_cell_side_angstrom": 10.991, "positions_angstrom": {"Ga": [[10.172, 10.04, 2.429], [0.452, 5.265, 9.28], [4.274, 9.303, 10.678], [5.429, 6.315, 8.283], [1.566, 6.355, 3.03], [4.503, 6.644, 4.689], [1.535, 8.304, 0.517]], "In": [[6.521, 5.461, 2.419], [6.867, 9.374, 8.092], [7.221, 2.863, 4.242], [1.964, 0.371, 0.83], [3.523, 9.018, 5.976], [2.209, 5.895, 6.414], [3.835, 0.276, 8.348], [4.533, 3.488, 6.389], [9.644, 10.755, 6.617], [1.169, 3.596, 1.262], [3.314, 3.542, 3.588], [7.495, 8.654, 4.185], [4.582, 2.474, 1.318], [10.568, 7.806, 5.184], [7.011, 0.241, 1.682], [3.148, 3.384, 9.235], [1.218, 2.335, 6.584], [1.734, 0.648, 4.073], [8.334, 5.062, 9.567], [9.558, 6.756, 1.263], [6.278, 0.386, 5.613]], "O": [[4.943, 0.556, 1.912], [1.851, 2.218, 10.801], [0.32, 5.823, 5.473], [3.082, 7.868, 10.481], [3.338, 10.34, 4.332], [10.306, 8.823, 7.065], [8.161, 1.752, 2.776], [0.433, 8.526, 9.878], [7.731, 9.98, 6.156], [3.473, 10.9, 10.369], [8.066, 4.786, 1.058], [4.797, 2.168, 7.979], [3.715, 4.918, 5.029], [2.678, 2.229, 5.116], [0.525, 0.266, 2.436], [0.498, 0.422, 5.735], [1.2, 6.494, 8.173], [8.532, 7.94, 10.695], [5.037, 10.247, 6.837], [8.399, 4.545, 4.574], [1.431, 4.5, 3.309], [4.082, 7.022, 6.565], [5.431, 2.168, 5.027], [10.789, 8.65, 1.284], [2.005, 1.565, 8.356], [10.295, 3.585, 2.416], [3.363, 4.304, 1.448], [8.814, 5.088, 7.413], [10.957, 3.652, 8.446], [7.924, 3.08, 8.885], [7.221, 1.882, 0.307], [7.981, 1.878, 6.065], [5.999, 0.089, 9.203], [10.096, 1.385, 7.891], [2.601, 3.986, 7.278], [10.239, 2.812, 10.956], [5.685, 3.574, 2.779], [6.713, 7.361, 7.339], [6.185, 5.9, 4.449], [7.604, 7.321, 2.137], [1.698, 6.563, 1.203], [8.834, 10.403, 1.153], [2.976, 7.204, 3.735], [5.58, 8.434, 9.594], [4.873, 2.959, 10.386], [8.564, 7.218, 5.169], [10.61, 6.466, 3.092], [10.536, 3.162, 5.641], [5.996, 4.827, 7.114], [8.694, 10.159, 8.835], [10.09, 5.721, 10.426], [2.771, 9.5, 1.562], [4.056, 5.478, 9.25], [2.654, 9.61, 7.861], [0.173, 0.067, 10.501], [1.824, 4.712, 10.386], [5.62, 9.228, 1.107], [2.594, 1.934, 2.344], [1.596, 8.068, 5.968], [5.252, 8.374, 4.214], [5.142, 6.472, 1.139], [6.626, 6.048, 9.841], [6.546, 10.455, 3.624], [9.613, 9.372, 4.021]], "Sn": [[6.608, 7.602, 0.206], [10.435, 4.566, 4.179], [1.048, 8.482, 7.969], [7.455, 5.875, 6.091], [9.184, 3.086, 7.193], [8.771, 2.901, 1.252], [9.716, 9.593, 10.419], [0.248, 1.813, 9.523], [6.356, 1.991, 9.428], [3.429, 5.928, 0.141], [4.499, 9.719, 2.831]]}}, "run_times": ["r²SCAN response to a field in our DFT code, 4 runs (98 to 103 atoms): 25 to 34 s each on one H100."]}